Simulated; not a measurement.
{"formula": "Na2CuHgF6", "space_group": "P2_1/c", "property": "band gap", "method": {"name": "HSE06, without phonons or spin–orbit coupling, but for the values that name the coupling", "program": "dft", "known_error": "In our tests on 44 magnetic insulators of 3d metals, HSE06 missed the measured gap, mostly an edge of absorption, by 0.7 eV on average, and was usually too wide."}, "notes": ["The least direct gap is taken within one spin.", "Excitations within a partly filled d shell can absorb light far below this gap.", "That is with the moments along c, and is only an estimate, since a magnet's band edges may be other states in the two methods.", "Coordinates of k are in the reciprocal axes of the conventional cell.", "The remaining notes are on the crystal's structure and ground state.", "r²SCAN can choose the wrong magnetic order, or give one to a crystal that really has none."], "caution": "The crystal's structure or ground state is in some doubt; see the notes after the results.", "structure": {"cell": {"a": 5.682, "b": 5.714, "c": 9.592, "beta": 120.17}, "sites": [["Na", "4e", 0.1998, 0.0653, 0.7251], ["Cu", "2a", 0, 0, 0], ["Hg", "2d", 0.5, 0, 0.5], ["F", "4e", 0.0945, 0.2128, 0.4423], ["F", "4e", 0.1776, 0.6695, 0.4087], ["F", "4e", 0.4116, 0.0776, 0.2627]], "relaxed_in": "r²SCAN", "starting_structure": "a calculated one from the Alexandria database"}, "values": {"band_gap_eV": 4.15, "gap_type": "indirect", "valence_top_at": "zone-boundary point k = (0.5, 0.5, −0.5)", "conduction_bottom_at": "Γ", "least_direct_gap_eV": 4.22, "least_direct_gap_at": "Γ", "band_gap_with_spin_orbit_eV": 4.14, "sizes_of_the_largest_moments_within_atomic_spheres_μB": {"Cu": 0.81}}, "ground_state": {"method": "r²SCAN", "program": "dft", "energy_above_hull_meV_per_atom": 26, "band_gap_eV": 1.83, "band_gap_with_spin_orbit_eV": 1.82, "magnetic_order": "ferromagnetic", "kind_of_order_is_decided_in_this_method": false}, "notes_on_the_results": {"notes": ["Both edges belong to the majority spin.", "The gap with spin–orbit coupling is HSE06's, less the 0.01 eV that the coupling takes from the gap in r²SCAN on this structure.", "The remaining notes are on the crystal's structure and ground state.", "The magnetic order is undecided, since the lowest states are too close to rank with confidence.", "The gap depends on the order: in r²SCAN and on the same k-points, another state, with opposed spins and no net moment, has a gap that is 0.11 eV wider."]}, "run_times": {"this_property": ["HSE06 single point with band energies (20 atoms, 30 k-points, bands at 6 k-points, spin-polarised): 55 s on 16 vCPUs (Intel Xeon)."]}}